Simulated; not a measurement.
{"formula": "CuBrCl", "space_group": "Cm", "property": "refractive index and optical absorption", "method": {"name": "r²SCAN+rVV10 by independent particles, moved to HSE06's gap, without excitons, local fields, phonons or spin–orbit coupling", "program": "dft", "known_error": "We have no test on magnets, and in our tests on 54 other crystals with direct gaps over 1.2 eV, it missed the refractive index measured below the gap by 3% on average."}, "notes": ["The onsets share the error of HSE06's gap. In our tests on 44 magnetic insulators of 3d metals, HSE06 missed the measured gap, mostly an edge of absorption, by 0.7 eV on average, and was usually too wide.", "The remaining notes are on the crystal's structure and ground state.", "Without a U, the gap in r²SCAN+rVV10 of a compound with moments on an open d shell can be several times too narrow.", "r²SCAN+rVV10 can choose the wrong magnetic order, or give one to a crystal that really has none."], "caution": "Some of these results are doubtful; see the notes after them.", "structure": {"cell": {"a": 6.969, "b": 3.379, "c": 6.886, "beta": 121.36}, "sites": [["Cu", "2a", 0, 0, 0], ["Br", "2a", 0.4939, 0, 0.7474], ["Cl", "2a", 0.509, 0, 0.2278]], "relaxed_in": "r²SCAN+rVV10", "starting_structure": "a calculated one from the Open Quantum Materials Database"}, "values": {"refractive_index_at_long_wavelengths": 2.27, "electronic_permittivity": 5.15, "refractive_index_at_589_nm": 2.71, "refractive_index_at_589_nm_by_polarisation": {"perpendicular to the bc plane": 1.86, "along c": 2.65, "along b": 3.39}, "birefringence_at_long_wavelengths": 0.828, "birefringence_at_589_nm": 1.529, "abbe_number": null, "onset_of_direct_absorption_at_1_per_μm_eV": 2.39, "onset_above_band_gap_eV": 0.01, "onset_of_direct_absorption_at_10_per_μm_eV": 2.56, "direct_absorption_at_589_nm_per_μm": 0, "efficiency_of_an_ideal_solar_cell_0.5_μm_thick_by_direct_absorption_percent": 14.4}, "ground_state": {"method": "r²SCAN+rVV10", "program": "dft", "energy_above_hull_meV_per_atom": 3, "magnetic_order": "antiferromagnetic"}, "notes_on_the_results": {"notes": ["Every transition is moved up by 1.44 eV, which makes the least direct gap 2.39 eV, as in HSE06. That is also its band gap, to within 0.02 eV.", "The transition across r²SCAN+rVV10's least direct gap is forbidden or nearly so: its Kane energy 2|p|²/m is under 0.01 eV. No transition at that point up to 3.0 eV higher has a mean Kane energy of 1 eV.", "Some polarisation reaches 1 per μm at 2.39 eV, and at 2.57 eV all of them do, a spread of 0.19 eV. The first polarisation lies along b and the last nearly perpendicular to the bc plane, 88° apart.", "Up to 9 eV, the mean ε₂, smoothed by 0.1 eV, has 5 peaks, of which the lowest in energy and the most prominent are 13 at 2.7 eV, 5.0 at 4.0 eV, 1.4 at 5.5 eV and 1.4 at 5.9 eV.", "The mean index rises by 1.9534 from 656 to 486 nm, for an Abbe number of 0.9, which doesn't count, since the crystal absorbs at or near those wavelengths.", "Sunlight (AM1.5G) offers 7.7 mA/cm² above the band gap of 2.38 eV, of which a film 500 nm thick on a mirror, with no reflection at its front, absorbs 7.5. With only the radiative loss of a perfect absorber with that gap, a film's efficiency would be 14.4%. That is as uncertain as the absorption near the edge.", "The shift exceeds the gap that it corrects, so the strength of the absorption near the edge is uncertain. Where that absorption is strong, the index is uncertain too, even at long wavelengths. In a magnet one shift for all transitions is crude, and those within an ion's own shell, which colour many such crystals, are missing. Its magnetic order, with its orbitals, has less symmetry than the given structure, and so adds to any difference between polarisations. Domains, or warmth, would average that part out. Local fields would lower the index and the absorption most for light polarised perpendicular to its layers. In our tests on four layered semiconductors, that index less the one within the layers was 0.2 to 0.6 too high, so a large birefringence may be half the real one, and a small one many times too small or of the wrong sign.", "The remaining notes are on the crystal's structure and ground state.", "In its magnetic order, a distortion shifts atoms by up to 0.01 Å, which is averaged out in the structure that is given."]}, "run_times": {"this_property": ["HSE06 single point with band energies (12 atoms, 30 k-points, bands at 8 k-points, spin-polarised): 89 s on 16 vCPUs (AMD EPYC).", "r²SCAN+rVV10 single point with independent-particle optics (12 atoms, 216 k-points, 118 bands, k·p interpolation between the k-points, spin-polarised): 82 s on 16 vCPUs (AMD EPYC).", "r²SCAN+rVV10 single point with independent-particle optics (12 atoms, 216 k-points, 1 k-point for the optics, 18 empty bands, spin-polarised): 74 s on 16 vCPUs (AMD EPYC).", "Together these used 65 vCPU-minutes."]}}